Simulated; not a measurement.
{"property": "hyperfine couplings of a paramagnetic defect, as ESR and ENDOR would see them", "host": "bulk hexagonal BN", "formula": "BN", "defect": "B on a site of N next to O on a site of N", "symbol": "B_N–O_N", "charge": 0, "spin_S": "1/2", "method": "Every coupling is calculated by DFT, and not measured, in the plane-wave PAW program VASP 6.6.1 (a patched build), with the tensors as in Szász, Hornos, Marsman and Gali (Phys. Rev. B 88, 075202). Each is under its method's name: the screened hybrid HSE06; DD-PBE0, an unscreened hybrid with a share of 1/ε∞ = 0.262 of exact exchange (with ε∞ from r²SCAN in our DFT code); the meta-GGA r²SCAN; or the GGA PBEsol. With less exact exchange a trapped carrier tends to spread further. The cell has 168 sites, on the measured lattice (Wyckoff, Crystal Structures, volume 1, 1963), with the Γ point alone, a cutoff of 400 eV and the PAW files B, N and O. The starting structure and the spin came from an earlier search over sites, shapes and spins, in r²SCAN and HSE06 in our DFT code. HSE06 relaxed it at that spin, aiming at forces under 0.05 eV/Å. Each method was then made self-consistent at that one structure and spin, from HSE06's orbitals. The contact term includes VASP's perturbative term for the core's polarisation at B, N and O, which VASP finds with a GGA's potential in every method. The calculation is scalar-relativistic, with no spin–orbit coupling, and so has no g shift and no orbital term. It has no vibrations either. Nuclear spins, moments and abundances are from EasySpin's table, after Stone (IAEA INDC(NDS)-0658 and 0650).", "lab_check": "For nuclei other than transition-metal guests' own, the method passed its check against 73 measured couplings of 45 centres: HSE06's median error in a coupling's size was 7%, with 65 within 30%. DD-PBE0's was 7%, r²SCAN's 10% and PBEsol's 19%. HSE06's median error in 16 measured quadrupole couplings' sizes was 8%, and 58 of 71 centres had the point group of their source's model. Signs weren't checked, and many of the measured values were read from abstracts or from others' tables. Another 8 measured centres have no finished calculation.", "known_error": "In tests in HSE06 on a few centres, the largest coupling of the atom with the most spin changed by up to 7% in a cell twice as large (5 centres, in SiC, AlN, Si₃N₄ and HfO₂), by up to 3% with a higher cutoff and finer grids (9 centres), and by under 1% when relaxed further (10). In the first two of those tests, weaker couplings changed by up to 11% and 6%. All of those were at the Γ point. For five more centres in smaller cells of InGaZnO₄, In₂O₃ and ZnO, three of them at a mean-value point, the higher cutoff and finer grids changed none by over 4%. In narrower gaps the spin reaches further, and the errors are larger: for Se⁺ in Si, in PBEsol, 512 sites on a mesh changed the nearest Si's coupling by about 20%, and a weaker one by over a factor of two. Each PAW file was tested on a few small radicals or free ions, against all-electron X2C in PySCF in the same functional, with the coupling's operator by our own code. Each isotope below has VASP's error in a for the worst test with s-like spin, and for the worst with pure p or d spin, whose a comes from polarisation alone, where there was such a test. Those errors are percentages of the all-electron HSE06 value, and a positive one lies on the side away from zero. With p or d spin, much of r²SCAN's and PBEsol's difference from HSE06 in a is this error in the core's treatment, so b and the atoms' spins compare the functionals more fairly. The field gradients weren't tested in that way. Quadrupole couplings of B, Zn, Ga, Ge and In may be somewhat off. Searching 61 defects again, with three times the random moves, found a lower state at 7 of their 183 stable charges (4%).", "definitions": "Couplings are for H = S·A·I, with the state's whole spin S, and include the sign of the isotope's magnetic moment. The isotropic part a is the contact term. The axial part b is half of the dipolar principal value of largest size, so an axial tensor has a + 2b along its axis and a − b across it. At g = 2, 28.0 MHz splits a line by 1 mT. Vzz is the electric field gradient's principal value of largest size, and η is |Vxx − Vyy|/|Vzz|. In the methods other than HSE06, b and Vzz are from the principal values whose axes lie nearest to HSE06's. An atom's spin is the net spin, in electrons, of all the space that is nearer to it than to any other atom, so a vacancy's is shared among its neighbours. The parts by angular momentum are those within its PAW sphere, which misses much of a diffuse orbital and can take in some of a neighbour's. Places are in Å from the defect's middle. They and the axes are in the Cartesian frame of the primitive cell below. A small v is a vacancy.", "structure_in_HSE06": {"in_words": "One O lies on a 3-fold site of N, with 3 B at 1.44 to 1.53 Å. One B lies 0.49 Å from a 3-fold site of N, with 3 B at 1.55 to 1.58 Å. Those two atoms are 2.62 Å apart.", "atoms_as_element_x_y_z_spin": ["O 0.64 -1.12 0.24 0.01", "B -0.64 1.12 -0.24 0.43", "B 0.62 -2.56 0.28 0.00", "B 1.89 -0.30 0.24 0.01", "B -0.70 -0.40 0.06 0.16", "B 0.69 1.90 0.07 0.08", "B -1.99 1.89 0.05 0.07"]}, "spin_on_all_atoms_by_element": {"HSE06": {"B": 0.83, "N": 0.16, "O": 0.01}, "DD-PBE0": {"B": 0.83, "N": 0.16, "O": 0.01}, "r²SCAN": {"B": 0.81, "N": 0.18, "O": 0.01}, "PBEsol": {"B": 0.81, "N": 0.18, "O": 0.01}}, "isotopes": {"¹¹B": {"I": "3/2", "γ/2π_MHz/T": 13.663, "Q_barn": 0.04059, "natural_abundance_percent": 80.1, "tests_on_radicals": {"with s-like spin": {"all_electron_a_in_HSE06_MHz": 375, "VASP's_error_percent": {"HSE06": 1, "r²SCAN": 2, "PBEsol": 4}}, "with pure p spin": {"all_electron_a_in_HSE06_MHz": -22.0, "VASP's_error_percent": {"HSE06": 99, "r²SCAN": -81, "PBEsol": 5}}, "VASP's_error_in_b_in_HSE06_percent": 2}}, "¹⁷O": {"I": "5/2", "γ/2π_MHz/T": -5.774, "Q_barn": -0.0256, "natural_abundance_percent": 0.038, "tests_on_radicals": {"with s-like spin": {"all_electron_a_in_HSE06_MHz": -275, "VASP's_error_percent": {"HSE06": 3, "r²SCAN": 15, "PBEsol": 6}}, "with pure p spin": {"all_electron_a_in_HSE06_MHz": -58.8, "VASP's_error_percent": {"HSE06": 5, "r²SCAN": 69, "PBEsol": 19}}, "VASP's_error_in_b_in_HSE06_percent": 2}}, "¹⁴N": {"I": "1", "γ/2π_MHz/T": 3.078, "Q_barn": 0.02044, "natural_abundance_percent": 99.632, "tests_on_radicals": {"with s-like spin": {"all_electron_a_in_HSE06_MHz": 127, "VASP's_error_percent": {"HSE06": 2, "r²SCAN": 13, "PBEsol": 5}}, "with pure p spin": {"all_electron_a_in_HSE06_MHz": 26.2, "VASP's_error_percent": {"HSE06": 6, "r²SCAN": 67, "PBEsol": 22}}, "VASP's_error_in_b_in_HSE06_percent": 3}}}, "about_the_shells": "No symmetry was imposed on the runs. The approximate point group has those of the crystal's operations that keep the nearby atoms within 0.07 Å (0.2 Å in a flexible network, if its bonds match), and the main spins and their couplings within 15%, in HSE06 or on a mesh if one was run. Spins and tensors are averaged over it, since the supercell and its k-point often have less symmetry than the defect. Where they split like nuclei by more than that, the group found is too low. A shell is the nuclei of one element that lie about as far from the defect's middle and whose principal values match within about 5% of the largest, by symmetry or by chance. Its values are their mean, and its place, neighbours and axis are those of one of them. Only the defect's own atoms, those with the most spin and the most strongly coupled are given, and none that lies nearly as close to the defect's image in the next cell. The values are for one frozen structure, whose spin can be gathered on fewer atoms than ESR finds. A real centre that hops or tunnels between like distortions shows their average, and one on another of the host's sites may differ.", "approximate_point_group": "C1", "shells": [{"nucleus": "¹¹B", "count": 1, "role": "the defect's own and the one with the most spin in HSE06", "place_Å": "-0.64 1.12 -0.24", "neighbours": "3 B at 1.55 to 1.58 Å", "spin_on_each_atom": {"HSE06": 0.43, "DD-PBE0": 0.432, "r²SCAN": 0.431, "PBEsol": 0.389}, "spin_in_its_sphere_in_HSE06": {"s": 0.014, "p": 0.195}, "isotropic_a_MHz": {"HSE06": 30.7, "DD-PBE0": 30.2, "r²SCAN": 47.7, "PBEsol": 34.3}, "core's_part_of_a_in_HSE06_MHz": -29.0, "axial_b_MHz": {"HSE06": 24.3, "DD-PBE0": 24.4, "r²SCAN": 25.2, "PBEsol": 21.9}, "principal_values_in_HSE06_MHz": [79.3, 6.46, 6.27], "axis_of_b_in_HSE06": "-0.01 -0.04 1.00", "quadrupole_coupling_eQVzz/h_MHz": {"HSE06": 4.48, "DD-PBE0": 4.47, "r²SCAN": 4.38, "PBEsol": 4.54}, "η_in_HSE06": 0.08}, {"nucleus": "¹⁷O", "count": 1, "role": "the defect's own", "place_Å": "0.64 -1.12 0.24", "from_the_nearest_atom_with_the_most_spin_Å": 2.62, "neighbours": "3 B at 1.44 to 1.53 Å", "spin_on_each_atom": {"HSE06": 0.011, "DD-PBE0": 0.011, "r²SCAN": 0.012, "PBEsol": 0.011}, "spin_in_its_sphere_in_HSE06": {"p": 0.004}, "isotropic_a_MHz": {"HSE06": 0.55, "DD-PBE0": 0.51, "r²SCAN": -2.0, "PBEsol": 2.0}, "core's_part_of_a_in_HSE06_MHz": 0.9, "axial_b_MHz": {"HSE06": -1.35, "DD-PBE0": -1.36, "r²SCAN": -1.36, "PBEsol": -1.38}, "principal_values_in_HSE06_MHz": [2.36, -2.15, 1.44], "axis_of_b_in_HSE06": "-0.14 0.24 0.96", "quadrupole_coupling_eQVzz/h_MHz": {"HSE06": 4.76, "DD-PBE0": 4.76, "r²SCAN": 4.45, "PBEsol": 4.36}, "η_in_HSE06": 0.54}, {"nucleus": "¹¹B", "count": 1, "place_Å": "-0.70 -0.40 0.06", "from_the_nearest_atom_with_the_most_spin_Å": 1.55, "neighbours": "1 N at 1.42 Å, 1 O at 1.53 Å and 1 B at 1.55 Å", "spin_on_each_atom": {"HSE06": 0.157, "DD-PBE0": 0.157, "r²SCAN": 0.15, "PBEsol": 0.152}, "spin_in_its_sphere_in_HSE06": {"s": 0.001, "p": 0.067}, "isotropic_a_MHz": {"HSE06": -9.77, "DD-PBE0": -9.71, "r²SCAN": -4.32, "PBEsol": -7.54}, "core's_part_of_a_in_HSE06_MHz": -12.0, "axial_b_MHz": {"HSE06": 9.93, "DD-PBE0": 9.91, "r²SCAN": 9.88, "PBEsol": 9.65}, "principal_values_in_HSE06_MHz": [-20.8, -18.6, 10.1], "axis_of_b_in_HSE06": "0.02 0.36 0.93", "quadrupole_coupling_eQVzz/h_MHz": {"HSE06": -4.61, "DD-PBE0": -4.62, "r²SCAN": -4.64, "PBEsol": -4.36}, "η_in_HSE06": 0.52}, {"nucleus": "¹¹B", "count": 1, "place_Å": "0.69 1.90 0.07", "from_the_nearest_atom_with_the_most_spin_Å": 1.57, "neighbours": "2 N at 1.44 to 1.46 Å and 1 B at 1.57 Å", "spin_on_each_atom": {"HSE06": 0.08, "DD-PBE0": 0.08, "r²SCAN": 0.075, "PBEsol": 0.08}, "spin_in_its_sphere_in_HSE06": {"s": -0.001, "p": 0.026}, "isotropic_a_MHz": {"HSE06": -14.9, "DD-PBE0": -14.9, "r²SCAN": -14.7, "PBEsol": -11.4}, "core's_part_of_a_in_HSE06_MHz": -4.56, "axial_b_MHz": {"HSE06": 4.46, "DD-PBE0": 4.44, "r²SCAN": 4.28, "PBEsol": 4.47}, "principal_values_in_HSE06_MHz": [-20.4, -18.2, -5.93], "axis_of_b_in_HSE06": "-0.25 -0.14 0.96", "quadrupole_coupling_eQVzz/h_MHz": {"HSE06": 4.48, "DD-PBE0": 4.5, "r²SCAN": 4.5, "PBEsol": 4.22}, "η_in_HSE06": 0.6}, {"nucleus": "¹¹B", "count": 1, "place_Å": "-1.99 1.89 0.05", "from_the_nearest_atom_with_the_most_spin_Å": 1.58, "neighbours": "2 N at 1.45 Å and 1 B at 1.58 Å", "spin_on_each_atom": {"HSE06": 0.073, "DD-PBE0": 0.073, "r²SCAN": 0.069, "PBEsol": 0.074}, "spin_in_its_sphere_in_HSE06": {"s": -0.002, "p": 0.024}, "isotropic_a_MHz": {"HSE06": -15.1, "DD-PBE0": -15.1, "r²SCAN": -15.2, "PBEsol": -11.7}, "core's_part_of_a_in_HSE06_MHz": -4.11, "axial_b_MHz": {"HSE06": 4.07, "DD-PBE0": 4.05, "r²SCAN": 3.91, "PBEsol": 4.07}, "principal_values_in_HSE06_MHz": [-20.2, -18.1, -6.94], "axis_of_b_in_HSE06": "0.24 -0.14 0.96", "quadrupole_coupling_eQVzz/h_MHz": {"HSE06": 4.46, "DD-PBE0": 4.48, "r²SCAN": 4.48, "PBEsol": 4.2}, "η_in_HSE06": 0.53}, {"nucleus": "¹⁴N", "count": 1, "place_Å": "-0.66 -0.34 -3.17", "from_the_nearest_atom_with_the_most_spin_Å": 3.27, "neighbours": "3 B at 1.44 to 1.45 Å", "spin_on_each_atom": {"HSE06": 0.021, "DD-PBE0": 0.021, "r²SCAN": 0.022, "PBEsol": 0.021}, "spin_in_its_sphere_in_HSE06": {"s": 0.002, "p": 0.012}, "isotropic_a_MHz": {"HSE06": 4.08, "DD-PBE0": 4.11, "r²SCAN": 4.74, "PBEsol": 3.62}, "core's_part_of_a_in_HSE06_MHz": -0.86, "axial_b_MHz": {"HSE06": 1.03, "DD-PBE0": 1.03, "r²SCAN": 1.15, "PBEsol": 1.01}, "principal_values_in_HSE06_MHz": [6.13, 3.08, 3.02], "axis_of_b_in_HSE06": "0.02 0.25 0.97", "quadrupole_coupling_eQVzz/h_MHz": {"HSE06": -0.11, "DD-PBE0": -0.13, "r²SCAN": -0.06, "PBEsol": 0.14}, "η_in_HSE06": 0.29}, {"nucleus": "¹⁴N", "count": 1, "place_Å": "0.60 1.83 -3.16", "from_the_nearest_atom_with_the_most_spin_Å": 3.25, "neighbours": "3 B at 1.44 to 1.45 Å", "spin_on_each_atom": {"HSE06": 0.017, "DD-PBE0": 0.017, "r²SCAN": 0.018, "PBEsol": 0.018}, "spin_in_its_sphere_in_HSE06": {"s": 0.001, "p": 0.009}, "isotropic_a_MHz": {"HSE06": 3.37, "DD-PBE0": 3.39, "r²SCAN": 3.94, "PBEsol": 3.04}, "core's_part_of_a_in_HSE06_MHz": -0.69, "axial_b_MHz": {"HSE06": 0.84, "DD-PBE0": 0.85, "r²SCAN": 0.96, "PBEsol": 0.84}, "principal_values_in_HSE06_MHz": [5.06, 2.55, 2.49], "axis_of_b_in_HSE06": "-0.26 -0.16 0.95", "quadrupole_coupling_eQVzz/h_MHz": {"HSE06": -0.11, "DD-PBE0": -0.12, "r²SCAN": -0.05, "PBEsol": 0.14}, "η_in_HSE06": 0.15}, {"nucleus": "¹⁴N", "count": 1, "place_Å": "-1.91 1.83 -3.16", "from_the_nearest_atom_with_the_most_spin_Å": 3.27, "neighbours": "3 B at 1.44 to 1.45 Å", "spin_on_each_atom": {"HSE06": 0.016, "DD-PBE0": 0.016, "r²SCAN": 0.017, "PBEsol": 0.016}, "spin_in_its_sphere_in_HSE06": {"s": 0.001, "p": 0.008}, "isotropic_a_MHz": {"HSE06": 3.1, "DD-PBE0": 3.12, "r²SCAN": 3.61, "PBEsol": 2.82}, "core's_part_of_a_in_HSE06_MHz": -0.63, "axial_b_MHz": {"HSE06": 0.78, "DD-PBE0": 0.78, "r²SCAN": 0.88, "PBEsol": 0.76}, "principal_values_in_HSE06_MHz": [4.66, 2.35, 2.3], "axis_of_b_in_HSE06": "0.27 -0.16 0.95", "quadrupole_coupling_eQVzz/h_MHz": {"HSE06": -0.12, "DD-PBE0": -0.13, "r²SCAN": -0.06, "PBEsol": 0.14}, "η_in_HSE06": 0.1}], "agreement_between_methods": {"about": "Each is against HSE06. The overlap is 1 − Σ|s − s′|/Σ(|s| + |s′|) over all atoms, and is 1 where their spins are the same. The counts and the mean are over the shells above that have a principal value of 5 MHz or more in HSE06, and the mean is of the changes' sizes, in the principal value whose axis lies nearest to that of HSE06's largest. DD-PBE0 has nearly HSE06's share of exact exchange in this host, so their agreement is little test.", "DD-PBE0": {"overlap_of_the_atoms'_spins": 1.0, "shells_with_the_same_sign_of_a": "6 of 6", "same_strongest_shell": true, "mean_change_in_the_largest_principal_value_percent": 0}, "r²SCAN": {"overlap_of_the_atoms'_spins": 0.98, "shells_with_the_same_sign_of_a": "6 of 6", "same_strongest_shell": true, "mean_change_in_the_largest_principal_value_percent": 14}, "PBEsol": {"overlap_of_the_atoms'_spins": 0.95, "shells_with_the_same_sign_of_a": "6 of 6", "same_strongest_shell": true, "mean_change_in_the_largest_principal_value_percent": 10}}, "host_crystal": {"space_group": "P6_3/mmc", "primitive_cell_Å": ["2.5040 0.0000 0.0000", "-1.2520 2.1685 0.0000", "0.0000 0.0000 6.6610"], "supercell_matrix": [[-2, 3, -1], [-2, 3, 1], [5, 3, -1]], "nearest_image_Å": 12.8}, "run_times": ["a rough start in PBEsol or PBEsol+U, an HSE06 relaxation, and the couplings in HSE06 and then in the three other methods, in VASP (168 atoms): 1,664 s on 16 vCPUs (AMD EPYC)."]}